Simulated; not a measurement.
{"formula": "Cs6K3GaSb4", "space_group": "P6_3/mmc", "property": "phonon spectrum", "method": {"name": "harmonic phonons by finite displacements in r²SCAN+rVV10", "program": "The DFT code for the forces and phonopy 4.13 for the interpolation, with our own scripts for the force constants and sums", "known_error": "In our tests of r²SCAN on insulators without moments, the highest optical frequency at Γ, without any longitudinal shift, was typically 1.3% from the measured one (91 crystals) and the entropy at 298 K 1.2% (62), with nine in ten within about 6 and 4%, but one soft polar mode was 30% too low."}, "notes": ["The force constants are from frozen waves at 4 distinct wavevectors, on a superlattice that is at least 21 Å across.", "The LO–TO splitting is from Born charges and ε∞ found by perturbation theory with r²SCAN.", "The optical frequencies at Γ are without the shift of the longitudinal modes.", "The sums over the modes are given whether or not the crystal survives to each temperature, and leave out anharmonicity and thermal expansion.", "An instability between the calculated wavevectors could be missed, as could a weak one to a uniform strain.", "The Debye temperature is that of a Debye spectrum with the same mean frequency, and can lie far from the usual one, which rests on the sound waves.", "The dispersion's lines are in the reciprocal axes of the conventional cell, and run from Γ up to the wave that doubles the primitive cell. A point with * is interpolated, which is least sure for the lowest branches, and can make a real mode imaginary. At ζ = 0 the longitudinal modes have their shift for that direction.", "The values leave out spin–orbit coupling.", "The remaining notes are on the crystal's structure and ground state.", "Without spin–orbit coupling, a narrow gap in r²SCAN+rVV10 of a compound of Sb, Te, Hg or Tl can be too wide as well as too narrow."], "structure": {"cell": {"a": 10.93, "c": 11.45}, "sites": [["Cs", "12k", 0.2098, 0.4196, 0.5406], ["K", "6h", 0.1191, 0.2382, 0.25], ["Ga", "2c", "1/3", "2/3", 0.25], ["Sb", "2a", 0, 0, 0], ["Sb", "6h", 0.4731, 0.9462, 0.25]], "relaxed_in": "r²SCAN+rVV10", "starting_structure": "a measured one from the Crystallography Open Database"}, "values": {"has_imaginary_modes": false, "highest_frequency_cm-1": 201, "optical_frequencies_at_gamma_cm-1": [30, 32, 32, 32, 36, 36, 38, 38, 39, 39, 42, 43, 43, 44, 44, 44, 45, 46, 46, 49, 49, 50, 50, 51, 51, 52, 52, 53, 53, 53, 54, 54, 54, 57, 57, 59, 62, 63, 63, 63, 63, 65, 65, 67, 68, 69, 69, 70, 70, 71, 73, 73, 85, 86, 86, 106, 107, 108, 108, 110, 110, 110, 110, 112, 112, 114, 114, 114, 114, 115, 115, 121, 124, 126, 129, 132, 134, 192, 192, 196, 196], "highest_longitudinal_frequency_at_gamma_cm-1": 201, "frequencies_at_zone_boundary_cm-1": {"A": [20, 20, 20, 20, 31, 31, 36, 36, 40, 40, 40, 40, 41, 41, 41, 41, 43, 43, 44, 44, 44, 44, 49, 49, 49, 49, 49, 49, 51, 51, 51, 51, 53, 53, 56, 56, 56, 56, 60, 60, 63, 63, 63, 63, 66, 66, 69, 69, 69, 69, 72, 72, 81, 81, 81, 81, 82, 82, 107, 107, 108, 108, 111, 111, 111, 111, 112, 112, 112, 112, 115, 115, 115, 115, 126, 126, 128, 128, 133, 133, 194, 194, 194, 194], "M": [22, 25, 25, 25, 34, 34, 35, 36, 39, 40, 41, 41, 41, 41, 42, 42, 42, 43, 43, 45, 45, 45, 46, 47, 47, 49, 50, 50, 51, 54, 55, 56, 56, 57, 57, 58, 59, 60, 60, 61, 63, 64, 64, 64, 65, 66, 66, 66, 67, 68, 70, 73, 75, 76, 78, 79, 80, 90, 92, 97, 100, 106, 106, 107, 110, 111, 111, 111, 114, 114, 116, 117, 121, 122, 123, 124, 128, 128, 135, 139, 192, 194, 199, 200], "L": [27, 27, 30, 30, 32, 32, 36, 36, 38, 38, 39, 39, 41, 41, 43, 43, 44, 44, 44, 44, 44, 44, 48, 48, 49, 49, 49, 49, 51, 51, 55, 55, 55, 55, 58, 58, 59, 59, 61, 61, 64, 64, 65, 65, 67, 67, 68, 68, 69, 69, 71, 71, 75, 75, 78, 78, 82, 82, 94, 94, 104, 104, 107, 107, 110, 110, 112, 112, 113, 113, 116, 116, 122, 122, 125, 125, 128, 128, 136, 136, 193, 193, 198, 198]}, "dispersion_cm-1": {"(ζ, 0, 0)": {"ζ = 0": [0, 0, 0, 30, 31, 31, 32, 36, 36, 38, 38, 39, 39, 42, 43, 43, 44, 44, 44, 45, 46, 46, 49, 49, 50, 50, 51, 51, 52, 52, 53, 53, 53, 54, 54, 57, 57, 59, 60, 62, 63, 63, 63, 63, 65, 65, 67, 68, 69, 69, 70, 70, 71, 73, 73, 85, 86, 89, 106, 107, 108, 108, 110, 110, 110, 111, 112, 112, 114, 114, 114, 114, 115, 121, 122, 124, 126, 129, 132, 134, 192, 196, 196, 201], "ζ = 1/4*": [12, 13, 23, 32, 32, 33, 33, 34, 35, 38, 39, 39, 40, 41, 42, 43, 44, 44, 44, 44, 45, 47, 49, 49, 49, 50, 51, 52, 53, 53, 54, 54, 54, 55, 57, 57, 58, 59, 60, 60, 63, 63, 64, 65, 65, 65, 66, 67, 67, 68, 69, 72, 73, 74, 75, 85, 85, 86, 98, 101, 105, 106, 107, 110, 110, 110, 111, 111, 114, 114, 115, 119, 119, 120, 121, 124, 127, 129, 133, 137, 192, 195, 198, 201], "ζ = 1/2": [22, 25, 25, 25, 34, 34, 35, 36, 39, 40, 41, 41, 41, 41, 42, 42, 42, 43, 43, 45, 45, 45, 46, 47, 47, 49, 50, 50, 51, 54, 55, 56, 56, 57, 57, 58, 59, 60, 60, 61, 63, 64, 64, 64, 65, 66, 66, 66, 67, 68, 70, 73, 75, 76, 78, 79, 80, 90, 92, 97, 100, 106, 106, 107, 110, 111, 111, 111, 114, 114, 116, 117, 121, 122, 123, 124, 128, 128, 135, 139, 192, 194, 199, 200]}, "(ζ, ζ, 0)": {"ζ = 0": [0, 0, 0, 30, 31, 31, 32, 36, 36, 38, 38, 39, 39, 42, 43, 43, 44, 44, 44, 45, 46, 46, 49, 49, 50, 50, 51, 51, 52, 52, 53, 53, 53, 54, 54, 57, 57, 59, 60, 62, 63, 63, 63, 63, 65, 65, 67, 68, 69, 69, 70, 70, 71, 73, 73, 85, 86, 89, 106, 107, 108, 108, 110, 110, 110, 111, 112, 112, 114, 114, 114, 114, 115, 121, 122, 124, 126, 129, 132, 134, 192, 196, 196, 201], "ζ = 1/3*": [24, 28, 28, 28, 32, 32, 33, 37, 37, 40, 40, 40, 41, 41, 42, 43, 43, 43, 45, 45, 46, 46, 46, 47, 49, 50, 51, 51, 51, 51, 53, 54, 55, 57, 59, 59, 59, 59, 60, 60, 62, 62, 64, 65, 65, 66, 66, 68, 69, 72, 72, 72, 73, 73, 74, 82, 82, 86, 98, 98, 100, 100, 106, 106, 107, 107, 111, 111, 114, 114, 119, 119, 121, 122, 122, 124, 128, 128, 135, 140, 193, 195, 199, 199], "ζ = 1/2": [22, 25, 25, 25, 34, 34, 35, 36, 39, 40, 41, 41, 41, 41, 42, 42, 42, 43, 43, 45, 45, 45, 46, 47, 47, 49, 50, 50, 51, 54, 55, 56, 56, 57, 57, 58, 59, 60, 60, 61, 63, 64, 64, 64, 65, 66, 66, 66, 67, 68, 70, 73, 75, 76, 78, 79, 80, 90, 92, 97, 100, 106, 106, 107, 110, 111, 111, 111, 114, 114, 116, 117, 121, 122, 123, 124, 128, 128, 135, 139, 192, 194, 199, 200]}, "(0, 0, ζ)": {"ζ = 0": [0, 0, 0, 30, 31, 31, 32, 36, 36, 38, 38, 39, 39, 42, 43, 43, 44, 44, 44, 45, 46, 46, 49, 49, 50, 50, 51, 51, 52, 53, 53, 53, 54, 54, 54, 54, 57, 57, 59, 62, 63, 63, 63, 63, 65, 65, 67, 69, 69, 70, 70, 71, 73, 73, 85, 86, 86, 86, 106, 107, 108, 109, 110, 110, 110, 110, 112, 112, 114, 114, 114, 114, 115, 115, 121, 126, 129, 131, 132, 134, 192, 192, 196, 196], "ζ = 1/4*": [10, 10, 19, 28, 28, 31, 32, 38, 38, 39, 39, 40, 40, 42, 43, 43, 44, 44, 44, 45, 45, 46, 49, 49, 50, 50, 50, 50, 51, 51, 52, 53, 53, 54, 54, 54, 57, 58, 58, 62, 62, 62, 64, 65, 65, 65, 68, 68, 69, 69, 71, 73, 77, 77, 83, 85, 85, 85, 107, 107, 108, 108, 110, 110, 111, 111, 112, 112, 113, 113, 114, 114, 115, 115, 122, 126, 129, 129, 132, 134, 193, 193, 195, 195], "ζ = 1/2": [20, 20, 20, 20, 31, 31, 36, 36, 40, 40, 40, 40, 41, 41, 41, 41, 43, 43, 44, 44, 44, 44, 49, 49, 49, 49, 49, 49, 51, 51, 51, 51, 53, 53, 56, 56, 56, 56, 60, 60, 63, 63, 63, 63, 66, 66, 69, 69, 69, 69, 72, 72, 81, 81, 81, 81, 82, 82, 107, 107, 108, 108, 111, 111, 111, 111, 112, 112, 112, 112, 115, 115, 115, 115, 126, 126, 128, 128, 133, 133, 194, 194, 194, 194]}}, "density_of_states": {"bin_width_cm-1": 20, "percent_of_modes": [1, 13, 32, 20, 5, 15, 9, 0, 0, 5, 0]}, "mean_frequency_cm-1": 76, "mean_frequency_by_element_cm-1": {"Cs": 50, "K": 104, "Ga": 138, "Sb": 78}, "debye_temperature_of_the_mean_frequency_K": 146, "widest_gap_cm-1": 52, "branch_groups": [{"branches": 80, "range_cm-1": [0, 140], "kinetic_energy_percent": {"Cs": 45, "Sb": 29, "K": 22}}, {"branches": 4, "range_cm-1": [192, 201], "kinetic_energy_percent": {"Ga": 72, "Sb": 27}}], "zero_point_energy_meV_per_atom": 14.1, "vibrational_free_energy_meV_per_atom": {"50 K": 11, "100 K": 1, "200 K": -37, "298 K": -87, "600 K": -284, "1000 K": -606}, "vibrational_entropy_J_per_K_mol_atoms": {"50 K": 13.6, "100 K": 27.5, "200 K": 43.7, "298 K": 53.4, "600 K": 70.7, "1000 K": 83.4}, "isochoric_heat_capacity_J_per_K_mol_atoms": {"50 K": 17.1, "100 K": 22.2, "200 K": 24.2, "298 K": 24.6, "600 K": 24.9, "1000 K": 24.9}, "isochoric_specific_heat_at_298_K_J_per_g_K": 0.234, "mean_on_site_force_constant_N_per_m": {"Cs": 22, "K": 27, "Ga": 93, "Sb": 54}, "rms_displacement_along_one_axis_at_298_K_Å": {"Cs": 0.175, "K": 0.17, "Ga": 0.132, "Sb": 0.143}, "rms_displacement_along_one_axis_at_0_K_Å": {"Cs": 0.053, "K": 0.068, "Ga": 0.049, "Sb": 0.047}, "rms_displacement_by_axis_at_298_K_Å": {"Cs": {"c": 0.181, "perpendicular to c": 0.171}, "K": {"c": 0.164, "perpendicular to c": 0.174}, "Ga": {"c": 0.131, "perpendicular to c": 0.132}, "Sb": {"c": 0.155, "perpendicular to c": 0.137}}}, "ground_state": {"method": "r²SCAN+rVV10", "program": "dft", "energy_above_hull_meV_per_atom": 0, "magnetic_order": "none"}, "notes_on_the_results": {"notes": ["The zone's boundary is listed only where a wave doubles the cell. The softest mode there has 61% of its kinetic energy on Cs and 28% on Sb, and moves the atoms mostly perpendicular to c. Cs moves furthest."]}, "run_times": {"this_property": ["r²SCAN+rVV10 single point, 45 runs: from 23 s (28 atoms, 48 k-points) to 2.6 min (56 atoms, 24 k-points) on 16 vCPUs (AMD EPYC), summing to 72 min.", "r²SCAN DFPT permittivity and Born charges with their ground state (28 atoms, 3×3×3 k-mesh, further k-points of its own for the field's response): 1.8 min on 16 vCPUs (AMD EPYC).", "phonopy, phonon spectrum and thermal properties from given force constants (28 atoms): 4 s on 4 vCPUs (AMD EPYC).", "phonopy, phonon density of states from given force constants (28 atoms): 2 s on 4 vCPUs (AMD EPYC).", "phonopy, phonon dispersion from given force constants (28 atoms): 2 s on 4 vCPUs (AMD EPYC).", "Together these used 20 vCPU-hours."]}}